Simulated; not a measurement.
{"series": "A molecule breaks one of a surface atom's bonds (the proton's relay: none; the surface: Si(100)-(2×1), with one F on each dimer atom; the site: 1; the bond: to *Si (a back bond); the atom's end groups: F; the atom's bonds to the solid: 3; the dopant: P)", "what_changes": "the etchant", "about": "These values are gathered from the members' own records, and the series may have further members that aren't given here. A pair of members is compared in the methods that have both. The methods disagree on it if two put it in opposite orders, each by more than any stated margin, and it's otherwise too close to tell if one is within that margin. Signs are counted likewise. A percentage is null where the mean size is within the margin. Agreement between methods doesn't show that they're right.", "quantities": [{"quantity": "the reaction energy, in eV", "methods_and_checks": ["Plane-wave PAW DFT on slabs in VASP 6.6.1, with no zero-point terms. A learned potential proposed the structures, r²SCAN+rVV10 converged them, and any other method is a single point on those. Where 17 saddles from the same search were set against experiments, mostly for small molecules on silicon and metals, r²SCAN+rVV10's energy from the gas was off by 0.38 eV on average (70% of their mean size), and too low in 16. Against seven measured activation energies of eliminations from silanes, halodisilanes and germanes in the gas, r²SCAN+rVV10 with zero-point terms was off by 0.18 eV on average (8%), and missed our mark on the changes between like reactions (0.28 eV off, or about 100% of their mean size). On those molecules ωB97M-V (7%) and CCSD(T) (5%) met our marks. The highest step of one atom's removal didn't predict the measured activation energies of eight whole etches of Si and SiO₂, and missed our mark. Three of those, all by halogens or their atoms, had a stage for which no path to a stable product was found, and the other five were off by 0.8 eV on average (about 80%). These checks, and any counts of repeated searches, are from calculations in our DFT code, another code. The quickest 26 of 28 steps that were searched afresh in both codes had the same sort of outcome, though in one a search found only a part of the path. Their r²SCAN+rVV10 barriers and other energies differed by a mean 0.018 eV (under 2%), and by at most 0.05 eV but for two reaction energies (0.13 and 0.28 eV), whose searches probably found different products. The other 2 weren't compared. RPBE has no dispersion term, so can put a state that dispersion binds, as it does a large adsorbed molecule, far too high. The methods' agreement is therefore also counted without it."], "members": [{"member": "F₂", "note": "Its own record lists a doubt. A search for the etchant's first reaction there has a record of its own.", "r²SCAN+rVV10": -7.19, "HSE06-D3(BJ)": -6.84, "rev-vdW-DF2": -6.75, "RPBE": -6.1}, {"member": "HF", "note": "Its own record lists a doubt. It's to the lowest product found, which is at another bond or site than the path. The path's own is -0.66 eV in r²SCAN+rVV10.", "r²SCAN+rVV10": -0.82, "HSE06-D3(BJ)": -0.57, "rev-vdW-DF2": -0.67, "RPBE": -0.28}], "agreement": {"margin": 0.03, "all methods but RPBE": {"on_each_member's_sign": {"agree": 2, "disagree": 0}, "on_each_pair's_order": {"agree": 1, "disagree": 0}}, "all methods": {"on_each_member's_sign": {"agree": 2, "disagree": 0}, "on_each_pair's_order": {"agree": 1, "disagree": 0}}, "HSE06-D3(BJ) against r²SCAN+rVV10": {"on_each_member's_sign": {"agree": 2, "disagree": 0}, "on_each_pair's_order": {"agree": 1, "disagree": 0}, "mean_difference": 0.3, "mean_absolute_difference_as_percent_of_the_mean_size": 7.5, "mean_absolute_difference_in_changes_between_members_as_percent_of_their_mean_size": 1.6}, "rev-vdW-DF2 against r²SCAN+rVV10": {"on_each_member's_sign": {"agree": 2, "disagree": 0}, "on_each_pair's_order": {"agree": 1, "disagree": 0}, "mean_difference": 0.295, "mean_absolute_difference_as_percent_of_the_mean_size": 7.4, "mean_absolute_difference_in_changes_between_members_as_percent_of_their_mean_size": 4.6}, "RPBE against r²SCAN+rVV10": {"on_each_member's_sign": {"agree": 2, "disagree": 0}, "on_each_pair's_order": {"agree": 1, "disagree": 0}, "mean_difference": 0.815, "mean_absolute_difference_as_percent_of_the_mean_size": 20.3, "mean_absolute_difference_in_changes_between_members_as_percent_of_their_mean_size": 8.6}}}]}